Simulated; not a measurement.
{"formula": "ZnS", "space_group": "F-43m", "property": "a dopant's or impurity's charge states, levels and formation energy", "of": {"defect": "Mn on Zn's site"}, "series": ["Guests on Zn's site in ZnS (F-43m)", "Mn on Zn's site in different crystals"], "results": {"r²SCAN": {"method": {"name": "r²SCAN supercell at one k-point, searched from several starting structures in PBEsol, corrected for its size, and set against HSE06's band edges, with the energies of the states that are stable or nearly so from a larger supercell of 128 atoms", "program": "VASP 6.6.1 for the supercells and the alignment of the band edges, and our DFT code for the host's permittivities, gap in HSE06 and competing phases, with our own scripts for the search, the relaxations and the size correction", "known_error": "As it's run here, against 45 measured levels of 3d metals on a site (19 in Si or Ge), this method was 0.21 eV off on average, or 17% of the gap (101% at worst), and mostly too high, where guessing mid-gap is 24% off. Any that it didn't find in the gap (8) count as at its edge. That missed our pass mark, since it often mistook the change from one guest to another. As it's run here, 30 levels of 3d metals were 0.19 eV from measured ones on average, or 22% of their mean depth, and mostly too high. Any that it didn't find in the gap (1) count as at its edge. The tests of the method as it's run here weren't blind: the calculation, and our rules for which values count, were refined after results on those cases had been seen, though nothing was fitted to them. With earlier builds and no larger supercell, a blind test passed our mark on 28 levels of Ti to Cu, nearly all in tetrahedral semiconductors, whose depths were 0.18 eV from measured ones on average (21% of the mean depth), though both in gaps of over 3.5 eV were 0.8 eV too high. Formation energies were checked only for 8 interstitial 3d metals in Si, and were 0.43 eV (16%) from measured ones on average, and mostly too low.", "formation_energies": "They are VASP's, all raised by 0.01 eV, which is our DFT code's difference from it on single points at a charge of 0, each with its own elements. That is because VASP's PAW files here are lighter."}, "values": {"host_band_gap_in_HSE06_eV": 3.38, "stable_charges": [0], "further_charges_may_be_stable": true, "transition_levels": [], "formation_energy_with_fermi_level_at_valence_band_top_eV": {"+2": 0.23, "+1": 0.2, "0": 0.14, "-1": 4.2}, "formation_energy_with_fermi_level_in_mid_gap_eV": 0.14, "growth_for_these_energies": {"favours_the_defect": "most", "chemical_potentials_from_elements_at_0_K_eV": {"Mn": -2.27, "Zn": -1.85}, "in_equilibrium_with": ["solid MnS from the Materials Project"]}, "unpaired_electrons": {"0": 5}}, "bader_charges": {"method": "Bader's partition of r²SCAN's density in our DFT code, on VASP's structures and spins, in units of e. They are usually much smaller than formal charges.", "by_the_cell's_charge": {"0": {"guest": 1.23, "atom_that_it_replaces": 0.97, "nearest_neighbours": [{"element": "S", "count": 4, "mean_charge": -1.04, "in_the_perfect_crystal": -0.97}]}}}, "second_code": {"method": "Our DFT code repeated the stable states in r²SCAN as single points on VASP's structures and spins, with its own PAW files and its own energies of the elements. It then searched each for a lower electronic state, with the spin free and the atoms held. The structures, the band edges, any change in a larger supercell and any hydrogen-like estimate are taken from the first calculation, so those aren't checked.", "formation_energy_from_the_elements_in_mid_gap": {"VASP_eV": -0.29, "dft_eV": -0.28, "difference_as_percent": 3.8}, "search_by_charge": {"0": "It found no state more than 0.05 eV lower."}}}, "HSE06": {"method": {"name": "HSE06 supercell at one k-point, with the atoms relaxed from where r²SCAN left them after a search in PBEsol, and corrected for its size, with r²SCAN's changes of energy in a larger supercell of 128 atoms", "program": "Our DFT code, after the semilocal runs in VASP 6.6.1, with our own scripts for the search, the relaxations and the size correction", "known_error": "As it's run here, against 45 measured levels of 3d metals on a site (19 in Si or Ge), this method was 0.18 eV off on average, or 16% of the gap (101% at worst), where guessing mid-gap is 24% off. Any that it didn't find in the gap (7) count as at its edge. That missed our pass mark, since it often mistook the change from one guest to another. As it's run here, 30 levels of 3d metals were 0.18 eV from measured ones on average, or 21% of their mean depth. Any that it didn't find in the gap (5) count as at its edge. The tests of the method as it's run here weren't blind: the calculation, and our rules for which values count, were refined after results on those cases had been seen, though nothing was fitted to them."}, "values": {"host_band_gap_eV": 3.38, "stable_charges": [0], "transition_levels": []}}, "DD-RSH-CAM": {"method": {"name": "DD-RSH-CAM supercell at one k-point, with the atoms relaxed from where r²SCAN left them after a search in PBEsol, and corrected for its size, with r²SCAN's changes of energy in a larger supercell of 128 atoms", "program": "Our DFT code, after the semilocal runs in VASP 6.6.1, with our own scripts for the search, the relaxations and the size correction", "known_error": "As it's run here, against 42 measured levels of 3d metals on a site (19 in Si or Ge), this method was 0.23 eV off on average, or 19% of the gap (89% at worst), where guessing mid-gap is 24% off. Any that it didn't find in the gap (7) count as at its edge. That missed our pass mark, since it often mistook the change from one guest to another. It gave no value for 3 more. As it's run here, 27 levels of 3d metals were 0.44 eV from measured ones on average, or 51% of their mean depth. We count that as a miss. Any that it didn't find in the gap (7) count as at its edge. It gave no value for 3 more, which may be the harder ones. The tests of the method as it's run here weren't blind: the calculation, and our rules for which values count, were refined after results on those cases had been seen, though nothing was fitted to them."}, "values": {"stable_charges": null, "transition_levels": null}}}, "agreement": "The functionals r²SCAN and HSE06 agree that this defect stays neutral, with no donor or acceptor level. Further charges may be stable in r²SCAN. The defect has no settled list of charges in DD-RSH-CAM. Levels that aren't settled in DD-RSH-CAM are left out of this comparison, and may differ more. These results aren't independent: the hybrids start from r²SCAN's structures and spins, or from each other's, and try no other charge, and r²SCAN takes HSE06's band edges.", "formation_energy_from_the_elements_in_mid_gap": {"about": "The guest comes from its element at 0 K, and any atom that it replaces returns to its own, so no compound limits their chemical potentials. The Fermi level is in the middle of HSE06's gap, and each method has its own lowest charge there. The elements have r²SCAN's structures and magnetic orders in each method, but for weak moments and moves worth under 0.05 eV, and any change that r²SCAN found in a larger supercell is added in each. Unless it's noted otherwise, the r²SCAN and rev-vdW-DF2 values are VASP's, shifted by our DFT code's difference from it on single points in r²SCAN. The HSE06 value comes from the same code and supercells as its levels, with no dispersion forces. The rev-vdW-DF2 value comes from single points in VASP on r²SCAN's structures and spins, at each charge within 0.5 eV of the lowest in r²SCAN. HSE06's and rev-vdW-DF2's formation energies haven't been checked against measurements. HSE06's value rests on elemental Mn, and a hybrid is poorly suited to a magnetic metal.", "r²SCAN": {"program": "VASP, shifted towards our DFT code", "charge": 0, "energy_eV": -0.28}, "HSE06": {"program": "our DFT code", "charge": 0, "energy_eV": -0.84, "by_charge_with_fermi_level_at_valence_band_top_eV": {"0": -0.84}}, "rev-vdW-DF2": {"program": "VASP, shifted towards our DFT code", "charge": 0, "energy_eV": 0.48}, "agreement": {"on_the_sign": "they disagree", "spread_eV": 1.32, "spread_as_percent_of_the_mean_size": 247}}, "explaining_quantities": {"about": "These are for the first supercell, and the charges that came out stable, except those whose energy is only an estimate. Each functional relaxes from the last one's structure, and stops once it's predicted to gain under 8 meV more (16 in r²SCAN, after its first step), so distances may be a few hundredths of an Å off its own minimum, or still the last one's. One k-point can split bonds that should be equal, by as much as 6% for a soft centre in a narrow gap, and so a splitting of that size doesn't show a real distortion. A guest's move off its site may be false too. Orbitals are Kohn–Sham ones at the supercell's one k-point, which misses the band edges, and count from that functional's own valence-band top with no correction for the cell's charge, so they aren't transition levels. The nearest atoms needn't all be bonded.", "host_band_edges_on_r²SCAN's_structure_with_the_mean_potentials_aligned": {"r²SCAN": {"valence_band_top_eV": 0.0, "conduction_band_bottom_eV": 2.7}, "HSE06": {"valence_band_top_eV": -0.45, "conduction_band_bottom_eV": 2.92}}, "host_static_permittivity_in_r²SCAN_principal_values": [8.5, 8.5, 8.5], "r²SCAN": {"moments_and_shares": "within VASP's atomic spheres", "nearest_atoms_of_the_replaced_atom_Å": {"S": [2.33, 2.33, 2.34, 2.34]}, "by_charge": {"0": {"nearest_atoms_Å": {"S": [2.4, 2.4, 2.4, 2.4]}, "guest_off_its_site_Å": 0.01, "largest_move_of_a_host_atom_Å": 0.07, "the_cell's_moment_μB": 5, "moment_on_the_guest_μB": 4.35, "highest_filled_orbital": {"eV": 0.15, "percent_on_the_guest": 24}, "lowest_empty_orbital": {"eV": 3.23, "percent_on_the_guest": 88}}}}, "HSE06": {"moments_and_shares": "Hirshfeld's and Voronoi's, in our DFT code", "nearest_atoms_of_the_replaced_atom_Å": {"S": [2.33, 2.33, 2.34, 2.34]}, "by_charge": {"0": {"no_atom_moved_in_this_functional": true, "nearest_atoms_Å": {"S": [2.4, 2.4, 2.4, 2.4]}, "guest_off_its_site_Å": 0.01, "largest_move_of_a_host_atom_Å": 0.07, "the_cell's_moment_μB": 5, "moment_on_the_guest_μB": 4.53, "highest_filled_orbital": {"eV": 0.03, "percent_on_the_guest": 9}, "lowest_empty_orbital": {"eV": 4.33, "percent_on_the_guest": 7}}}}, "DD-RSH-CAM": {"moments_and_shares": "Hirshfeld's and Voronoi's, in our DFT code", "nearest_atoms_of_the_replaced_atom_Å": {"S": [2.33, 2.33, 2.34, 2.34]}, "by_charge": {"+1": {"is_settled": false, "nearest_atoms_Å": {"S": [2.4, 2.4, 2.42, 2.42]}, "guest_off_its_site_Å": 0.02, "largest_move_of_a_host_atom_Å": 0.09, "the_cell's_moment_μB": 4, "moment_on_the_guest_μB": 4.6, "highest_filled_orbital": {"eV": -0.19, "percent_on_the_guest": 0}, "lowest_empty_orbital": {"eV": 0.7, "percent_on_the_guest": 5}}, "0": {"is_settled": false, "no_atom_moved_in_this_functional": true, "nearest_atoms_Å": {"S": [2.4, 2.4, 2.4, 2.4]}, "guest_off_its_site_Å": 0.01, "largest_move_of_a_host_atom_Å": 0.07, "the_cell's_moment_μB": 5, "moment_on_the_guest_μB": 4.64, "highest_filled_orbital": {"eV": -0.04, "percent_on_the_guest": 4}, "lowest_empty_orbital": {"eV": 5.1, "percent_on_the_guest": 2}}}}}, "structure": {"host": {"relaxed_in": "r²SCAN", "relaxed_by": "our DFT code", "cell": {"a": 5.39}, "sites": [["Zn", "4a", 0, 0, 0], ["S", "4c", 0.25, 0.25, 0.25]], "starting_structure": "a measured one from the Crystallography Open Database"}, "defect_in_r²SCAN": {"supercell_vectors_Å": [[-8.085, 0.0, 8.085], [0.0, 8.085, 8.085], [-8.085, 8.085, 0.0]], "the_16_nearest_atoms_from_the_guest_by_charge_Å": {"0": [["S", -1.39, 1.39, -1.38], ["S", 1.38, 1.39, 1.39], ["S", 1.39, -1.39, -1.39], ["S", -1.39, -1.38, 1.39], ["Zn", 2.71, -2.7, 0.0], ["Zn", 0.0, -2.7, 2.71], ["Zn", 0.0, -2.7, -2.71], ["Zn", -2.71, -2.7, 0.0], ["Zn", 2.7, 0.01, 2.71], ["Zn", 2.7, 0.01, -2.71], ["Zn", -2.71, 0.01, 2.7], ["Zn", -2.71, 0.01, -2.71], ["Zn", 2.7, 2.72, 0.0], ["Zn", 0.0, 2.72, 2.7], ["Zn", 0.0, 2.71, -2.7], ["Zn", -2.71, 2.72, 0.0]]}}}, "notes": {"on all the methods": ["Charges from +3 to −1 were calculated, in a supercell of 54 atoms whose images lie 11.4 Å apart. There, at one mean-value k-point, away from Γ, VASP relaxed 39 defect structures with PBEsol, and then, with r²SCAN, the best at each charge that the defect held. A relaxation stops, often at its first step in the second functional, once it is predicted to gain under 4 meV more in the first or 8 meV in the second (16 after its first step), and that gain is counted. One that runs out of steps may have up to 50 meV left. The size correction (after Kumagai and Oba) uses a static permittivity of 8.5. Of the structures in PBEsol, 12 began from random distortions, at charges of +2, +1 and 0. Where PBEsol left other forms near the best there, the lowest few were relaxed in r²SCAN too. That stage found no clearly lower state that is counted.", "Every value leaves out spin–orbit coupling, which in r²SCAN narrows the host's gap by 0.02 eV (1%).", "The host was relaxed with its symmetry kept. On a coarser k-mesh that both codes took, VASP's gap with the supercell's PAW files differs from our DFT code's in HSE06 by −0.023 eV (−0.7%), and in DD-RSH-CAM by −0.018 eV (−0.4%).", "DD-RSH-CAM's share of exact exchange comes from the electronic permittivity in r²SCAN, and wasn't made self-consistent. Fitted to the screening in the random-phase approximation on r²SCAN's bands, its inverse range is 1.30 Å⁻¹.", "The search can still miss a lower structure. In 91 settled defects of a random sample, twelve further random starting structures at each charge that they held lowered the least energy at some Fermi level by over 0.1 eV in 11, in r²SCAN's first supercell. The median of those falls was 0.4 eV (17% of the gap), and the largest 1.9 eV. Counting unstable charges too, 27 of 424 states fell by over 0.1 eV. This record's values include no such further random structures.", "To scale any error here, 0.1 eV is 3% of this crystal's gap in HSE06. The tests and other runs of ours that the methods' notes cite mostly used earlier builds of the programs."], "on r²SCAN": ["Aligned by the mean electrostatic potential, HSE06's valence-band top lies 0.45 eV below r²SCAN's, and its conduction-band bottom 0.22 eV above r²SCAN's, whose gap is 2.70 eV with the supercell's settings. Unless it is said below, a deep level stays put while those edges move, so its depth changes by that edge's shift.", "With r²SCAN, VASP also relaxed the states that are stable or nearly so in a larger supercell, of 128 atoms whose images lie 15.2 Å apart, and corrected them likewise. That changed their energies by −0.09 eV at +2, +0.04 eV at +1 and 0.00 eV at 0. The results include those changes, while the structures are the first cell's. Any other charge takes the change of the nearest one that was repeated. Counting from the valence-band top, the first cell alone gave no level in the gap.", "The defect is neutral at every Fermi level, with no level in the gap. No positive state was found to be stable in the gap (though the crossing (+1/0) lies only 0.06 eV inside the valence band).", "At a charge of 0, with five unpaired electrons and 96% of the atoms' spin on one Mn, it has 4 S at 2.40 Å, where Zn had 4 S at 2.33 Å.", "Where Mn has a partly filled d or f shell, its levels are less sure, since r²SCAN misplaces such a shell. At a charge of +1 the defect misses being stable only because an empty level with a wide orbital is taken to move with the valence-band top. If that level is really the defect's own, the defect may turn positive in the gap after all.", "No formation energy is given at a charge of +3, where the spin that lay lowest in PBEsol had some of its charge in a band, so that the one that was kept may be an excited state.", "At a charge of +2 and +1, where it isn't stable, the last carriers may be the band's own, which only so small a cell holds near the defect. HSE06 often makes so wide a gap too narrow, by a few tenths of an eV or, in the widest, by over 2 eV, so levels may lie further from one edge or both than is given, and one just inside the true gap may be missed. The edges' error also passes into the formation energies of charged states, and of those with a shallow or localised carrier.", "The chemical potentials rest on energies at 0 K in r²SCAN, by our DFT code, of the elements, the host and any competing phases, each relaxed within its symmetry and searched for lower magnetic states in small cells. Those phases were picked from lists of known and predicted crystals by earlier calculations and learned potentials' estimates, so one may have been missed. Unmeasured cells that seem to be only the host with a little of the guest weren't counted.", "The formation energy depends only on the difference between the two chemical potentials, and other pairs may give the same.", "Only the nearest neighbours are listed, so longer bonds may be left out."], "on HSE06": ["Our DFT code then relaxed the perfect cell and six of the defect's structures in HSE06, on the same lattice. The perfect cell's atoms hardly moved. The valence-band top is the perfect cell's highest level, moved by HSE06's step from its k-point to the true top, and the gap of 3.4 eV is HSE06's by our DFT code.", "At each structure's end our DFT code searched for a lower electronic state, with the net spin free. The atoms were held in that search, so it can miss a state that is lower only once they have moved. For the states that count it found none more than 0.03 eV lower.", "With r²SCAN, VASP also relaxed the states that are stable or nearly so in a larger supercell, of 128 atoms whose images lie 15.2 Å apart, and corrected them likewise. That changed their energies by −0.09 eV at +2, +0.04 eV at +1 and 0.00 eV at 0. HSE06 wasn't run in that cell, and its energies at those charges are given the same changes. Any other charge takes the change of the nearest one that was repeated.", "The defect is neutral at every Fermi level, with no level found in the gap. No positive state was found to be stable in the gap (though the crossing (+1/0) lies only 0.03 eV inside the valence band). No negative state was found to be stable in the gap.", "Counting from the valence-band top, the study from r²SCAN's energies, in the same gap, has no level in the gap.", "At a charge of 0, with five unpaired electrons and 91% of the atoms' spin on one Mn, it has 4 S at 2.40 Å, where Zn had 4 S at 2.33 Å.", "In HSE06 some of the charge is in a band at a charge of +3, so that state is left out.", "The defect's own relaxation in HSE06 gained 0.02 eV at +2, 0.00 eV at +1, 0.00 eV at 0 and 0.00 eV at −1.", "Where Mn has a partly filled d or f shell, its levels are less sure, since its starting structures and spins come from semilocal functionals, and a hybrid too can misplace such a shell.", "HSE06 often makes so wide a gap too narrow, by a few tenths of an eV or, in the widest, by over 2 eV, so levels may lie further from one edge or both than is given, and one just inside the true gap may be missed.", "Only the nearest neighbours are listed, so longer bonds may be left out."], "on DD-RSH-CAM": ["Our DFT code then relaxed the perfect cell and six of the defect's structures in DD-RSH-CAM, on the same lattice. The perfect cell's atoms hardly moved. The valence-band top is the perfect cell's highest level, moved by DD-RSH-CAM's step from its k-point to the true top, and the gap of 4.1 eV is DD-RSH-CAM's by our DFT code. DD-RSH-CAM's share of exact exchange falls from 100% at short range to 18% at long range, which is the inverse of the crystal's electronic permittivity, and is half way between at 0.4 Å.", "At each structure's end our DFT code searched for a lower electronic state, with the net spin free. The atoms were held in that search, so it can miss a state that is lower only once they have moved. For the states that count it found none more than 0.03 eV lower.", "With r²SCAN, VASP also relaxed the states that are stable or nearly so in a larger supercell, of 128 atoms whose images lie 15.2 Å apart, and corrected them likewise. That changed their energies by −0.09 eV at +2, +0.04 eV at +1 and 0.00 eV at 0. DD-RSH-CAM wasn't run in that cell, and its energies at those charges are given the same changes. Any other charge takes the change of the nearest one that was repeated.", "Its levels in DD-RSH-CAM aren't settled, since at a charge of +1 a carrier has a wide orbital, which in so small a cell gains up to 0.3 eV too much by exchange with itself.", "Counting from the valence-band top, the study from r²SCAN's energies, in HSE06's gap of 3.4 eV, has no level in the gap.", "These further numbers aren't settled. By DD-RSH-CAM's own states, at +3, +2, +1, 0 and −1, (+1/0) lies 0.13 eV above the valence-band top. The energy of so spread a hole depends on the cell. At its one k-point, the perfect crystal's highest filled level lies 0.11 eV below the valence-band top, and the hole gains up to 0.32 eV by exchange with itself."]}, "run_times": ["HSE06 single point, with a search for lower states, in our DFT code (54 atoms): 117 s on 8 vCPUs (AMD EPYC).", "HSE06 relaxation, with a search for lower states, in our DFT code, 7 runs (54 atoms): 139 to 1,520 s each on 8 vCPUs (Intel Xeon).", "HSE06 band edges of the host in our DFT code (2 atoms): 5 s on 16 vCPUs (AMD EPYC).", "DD-RSH-CAM single point, with a search for lower states, in our DFT code (54 atoms): 439 s on 8 vCPUs (Intel Xeon).", "DD-RSH-CAM relaxation, with a search for lower states, in our DFT code, 7 runs (54 atoms): 151 to 2,344 s each on 8 vCPUs (AMD EPYC, Intel Xeon).", "DD-RSH-CAM band edges of the host in our DFT code (2 atoms): 7 s on 16 vCPUs (AMD EPYC).", "HSE06 single point of a reference in our DFT code, 2 runs (2 to 29 atoms): 20 to 716 s each on 8 vCPUs (AMD EPYC).", "r²SCAN single point, with a search for lower states, in our DFT code, 2 runs (54 atoms): 41 to 128 s each on 8 vCPUs (AMD EPYC, Intel Xeon).", "r²SCAN single point of a reference in our DFT code, 2 runs (2 to 29 atoms): 4 to 75 s each on 8 vCPUs (AMD EPYC)."]}